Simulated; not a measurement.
{"formula": "HfTiInC", "space_group": "P-6m2", "property": "electric field gradients and quadrupole couplings", "method": {"name": "r²SCAN", "program": "dft", "known_error": "In our tests on 74 crystals, 83 quadrupole couplings of various elements lay typically 10% from the measured ones, and within 25% four times in five, though small ones can be far off."}, "notes": ["The gradients are for atoms at rest. Vzz is the tensor's principal value of largest size. A coupling is the size of eQVzz/h, for the isotope's tabulated quadrupole moment Q (Stone, IAEA, INDC(NDS)-0833, 2021). A site's number counts its element's sites in the structure's order.", "Spin–orbit coupling is left out, which can move the gradients at and beside Hf and In. In our tests it moved some heavy elements' by next to nothing, and Bi's in Bi₂Se₃ by over half."], "caution": "Some of these results are doubtful; see the notes after them.", "structure": {"cell": {"a": 3.23, "c": 14.467}, "sites": [["Hf", "2g", 0, 0, 0.3265], ["Ti", "2h", "1/3", "2/3", 0.1656], ["In", "1a", 0, 0, 0], ["In", "1d", "1/3", "2/3", 0.5], ["C", "2i", "2/3", "1/3", 0.2401]], "relaxed_in": "r²SCAN", "starting_structure": "a calculated one from the Open Quantum Materials Database"}, "values": {"sites": {"Hf": {"Vzz_1e21_V_per_m2": 14.2, "asymmetry": 0.0, "isotope": "177Hf", "quadrupole_coupling_size_MHz": 1155, "highest_NQR_line_MHz": 247}, "Ti": {"Vzz_1e21_V_per_m2": 2.11, "asymmetry": 0.0, "isotope": "49Ti", "quadrupole_coupling_size_MHz": 12.6, "highest_NQR_line_MHz": 2.71}, "In1": {"Vzz_1e21_V_per_m2": -25.4, "asymmetry": 0.0, "Vzz_axis": "along c", "isotope": "115In", "quadrupole_coupling_size_MHz": 474, "highest_NQR_line_MHz": 78.9}, "In2": {"Vzz_1e21_V_per_m2": -24.8, "asymmetry": 0.0, "Vzz_axis": "along c", "isotope": "115In", "quadrupole_coupling_size_MHz": 462, "highest_NQR_line_MHz": 77.1}, "C": {"Vzz_1e21_V_per_m2": 0.27, "asymmetry": 0.0}}}, "ground_state": {"method": "r²SCAN", "program": "dft", "energy_above_hull_meV_per_atom": 24, "magnetic_order": "none"}, "notes_on_the_results": {"notes": ["By Löwdin's projections, In1's p orbital along the axis of Vzz holds 1.08 electrons, and the two across it 0.65 each on average; In2's p orbital along the axis of Vzz holds 1.05 electrons, and the two across it 0.64 each on average. These counts move charge from anions to cations, so they compare only between sites with like neighbours, and to about 0.03 electron. In our tests such counts followed large changes of a gradient, but not always those of about 10%.", "At Hf, Ti and C, a coarser mesh of k-points may change the gradient by up to a quarter, or by 0.04 × 10²¹ V/m² where it is small."]}, "run_times": {"this_property": ["r²SCAN single point with electric field gradients (8 atoms, 3,750 k-points): 38 s on 16 vCPUs (Intel Xeon).", "r²SCAN single point with electric field gradients (8 atoms, 2,000 k-points): 45 s on 4 vCPUs (Intel Xeon).", "r²SCAN single point (8 atoms, 900 k-points): 42 s on 4 vCPUs (Intel Xeon).", "Together these used 16 vCPU-minutes."]}}